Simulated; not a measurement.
{"formula": "BaYAgTeSe2", "space_group": "Cmcm", "property": "band gap under pressure", "method": {"name": "r²SCAN+rVV10, from cells of slightly less and more volume with the shape and atoms relaxed, at 0 K", "program": "dft", "known_error": "In our tests of r²SCAN on nine mostly stiff crystals without moments, the gap's dE/d ln V was on average 1.0 eV from the measured one and its dE/dP 7 meV per GPa, though a soft crystal's error per GPa can be many times that."}, "notes": ["The slopes leave out spin–orbit coupling, which can change them.", "The remaining notes are on the crystal's structure and ground state.", "r²SCAN+rVV10 puts Cu's and Ag's filled d levels too high, so such a compound's gap is typically 0.6 to 1.1 eV too narrow, and can close.", "With spin–orbit coupling a gap in r²SCAN+rVV10 is usually too narrow, so it needn't be nearer the real one than the gap without."], "caution": "Some of these results are doubtful; see the notes after them.", "structure": {"cell": {"a": 4.293, "b": 14.589, "c": 11.178}, "sites": [["Ag", "4c", 0, 0.4723, 0.25], ["Ba", "4c", 0, 0.772, 0.25], ["Y", "4a", 0, 0, 0], ["Te", "4c", 0, 0.0909, 0.25], ["Se", "8f", 0, 0.3703, 0.0561]], "relaxed_in": "r²SCAN+rVV10", "starting_structure": "a calculated one from the Open Quantum Materials Database"}, "values": {"gap_slope_with_pressure_meV_per_GPa": -4.4, "gap_slope_with_log_volume_eV": 0.18, "least_direct_gap_slope_with_log_volume_eV": -0.5, "hydrostatic_bulk_modulus_GPa": 40.3}, "ground_state": {"method": "r²SCAN+rVV10", "program": "dft", "energy_above_hull_meV_per_atom": 68, "band_gap_eV": 1.28, "band_gap_with_spin_orbit_eV": 1.15, "magnetic_order": "none"}, "notes_on_the_results": {"notes": ["With 2% less and more volume (steps of 0.02 in ln V), and the shape and atoms relaxed, the pressure changes by +0.85 and −0.77 GPa, which is a bulk modulus of 40.3 GPa. Each 1% of volume changes a by 0.20%, b by 0.45% and c by 0.35%.", "The r²SCAN+rVV10 gap changes by −5 meV when squeezed and by +2 meV when stretched, so dE/d ln V is 0.18 eV and dE/dP is −4.4 meV per GPa. The two sides differ, so that slope is rough.", "The least direct gap changes by +9 meV when squeezed and by −11 meV when stretched, so its dE/d ln V is −0.50 eV and its dE/dP is 12.3 meV per GPa.", "In this method a strain lowers the structure's energy, so it is mechanically unstable, and these results are for it with its symmetry kept.", "A slope of under 1 eV in the volume is within the method's error, so even its sign is unsure."]}, "run_times": {"this_property": ["r²SCAN+rVV10 relaxation in a fixed cell, 6 runs (12 atoms, 120 k-points): from 10 s (3 steps) to 24 s (5 steps) on 16 vCPUs (AMD EPYC), summing to 96 s.", "r²SCAN+rVV10 single point with band energies, 3 runs (12 atoms, 24 k-points, bands at 55 k-points): 10 to 12 s each on 16 vCPUs (AMD EPYC), summing to 34 s.", "Together these used 35 vCPU-minutes."]}}